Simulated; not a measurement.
{"formula": "EuZn5", "space_group": "P6/mmm", "property": "Mössbauer parameters", "of": {"nucleus": "151Eu"}, "method": {"name": "r²SCAN", "program": "dft", "known_error": "In our tests its isomer shifts missed 26 measured ones by 1.3 mm/s on average, of a range of 14."}, "notes": ["The parameters are for atoms at rest. Velocities are for the γ ray of 21.54 keV. The coupling is eQVzz, for the ground level's tabulated quadrupole moment Q of +903 mb (Stone, IAEA, INDC(NDS)-0833, 2021).", "The isomer shift is against EuF₃, from the density at the nucleus by a straight line that is fitted to the measured shifts of 26 sites. It spreads the shifts of Eu(II) about half as widely again as they are measured. For Eu(III) it has held only in oxides and a fluoride. Beside Cl and Br, r²SCAN left that ion partly divalent, and its shift 4 mm/s too low. We haven't compared this nucleus's calculated couplings with measured ones.", "Spin–orbit coupling is left out, which can move the gradients at and beside Eu. In our tests it moved some heavy elements' by next to nothing, and Bi's in Bi₂Se₃ by over half.", "The gradients are those of the magnetic state, whose order, uneven filling of the orbitals or slight distortion can give a site a gradient or an asymmetry that the structure's symmetry forbids.", "In a metal, Eu that is really trivalent or of intermediate valence can come out too nearly divalent, with a shift that is several mm/s too low.", "The remaining notes are on the crystal's structure and ground state.", "r²SCAN puts Eu's filled 4f levels too high, which narrows the gap of a compound of divalent Eu or closes it, and its volume can be 5% too small.", "r²SCAN can choose the wrong magnetic order in a metal."], "caution": "Some of these results are doubtful; see the notes after them.", "values": {"sites": {"Eu": {"isomer_shift_mm_per_s": -8.2, "quadrupole_coupling_mm_per_s": -1.01, "Vzz_1e21_V_per_m2": -0.8, "asymmetry": 0.39, "Vzz_axis": "at right angles to c"}}}, "structure": {"cell": {"a": 5.373, "c": 4.198}, "sites": [["Eu", "1a", 0, 0, 0], ["Zn", "2c", "1/3", "2/3", 0], ["Zn", "3g", 0.5, 0, 0.5]], "relaxed_in": "r²SCAN", "starting_structure": "a measured one from the Crystallography Open Database"}, "ground_state": {"method": "r²SCAN", "program": "dft", "energy_above_hull_meV_per_atom": 0, "magnetic_order": "antiferromagnetic"}, "notes_on_the_results": {"notes": ["At Eu, a coarser mesh of k-points changes the quadrupole coupling by 0.16 mm/s.", "No hyperfine field is given, since in our tests at Eu and Gd its contact part was 3 to 8 times the whole measured field.", "The remaining notes are on the crystal's structure and ground state.", "Its volume ends 5% smaller than in the measured structure from which it began, which is beyond the usual error.", "A non-collinear magnetic order, of which none was calculated, is likely to be lower.", "In its magnetic order, a distortion strains the crystal by up to 0.3%, which is averaged out in the structure that is given."]}, "run_times": {"this_property": ["r²SCAN single point with electric field gradients, 2 runs (12 atoms, spin-polarised): 31 s (500 k-points) and 43 s (1,008 k-points) on 16 vCPUs (AMD EPYC)."]}}